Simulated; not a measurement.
{"formula": "ScMgAgSn", "space_group": "Pmmm", "property": "orbital make-up of the electronic states", "method": {"name": "r²SCAN, with Löwdin's projections of the states", "program": "our DFT code", "known_error": "In our tests on 61 crystals, our DFT code and VASP agreed within 0.05 eV on a centre and 1 point on a share nine times in ten, but another choice of orbitals often changes a share by 10 to 60% of itself, and typically moves a centre by 0.1 eV, or by 0.3 for an early metal's d and 0.7 for a metal's p."}, "notes": ["Our DFT code projects the states on free atoms' orbitals, made orthogonal by Löwdin's method, and our own script averages over energy, so counts and shares are approximate.", "A shell's centre is the mean energy of the middle 80% of its filled states, over all its element's atoms, and its marks are the means around their 10% and 90% points. Its count includes its share of the bonds, so a formally empty shell has one too.", "Energies are from the Fermi level, and states are counted down to −12 eV, or −17 for Sc 3d, Sn 5s and Sn 5p. A shell may have gaps between its marks, so its centre is a mean and needn't be a level. Weight in a distant band can pull a mark far out, and the centre too.", "Densities of states are of both spins, and are converged to about 5%, except beside narrow peaks and in dips. Those at the Fermi level are averaged over about 0.1 eV, so beside a steep edge they take in its tail.", "The rest of the states lies in shells that aren't named, such as most elements' outer s, or in no orbital, as between the atoms. Most metals' empty p shells aren't projected on, so their neighbours' counts and shares take in part of that weight.", "The d shell of Sc is wide enough to take in part of the neighbours' states, so its weight in the filled states and at the Fermi level can be too high.", "These states are calculated without spin–orbit coupling, which would split Sn 5p."], "structure": {"cell": {"a": 4.079, "b": 4.348, "c": 4.652}, "sites": [["Sc", "1a", 0, 0, 0], ["Mg", "1g", 0, 0.5, 0.5], ["Ag", "1d", 0.5, 0, 0.5], ["Sn", "1f", 0.5, 0.5, 0]], "relaxed_in": "r²SCAN", "starting_structure": "a calculated one from the Alexandria database"}, "values": {"filled_shells": {"Sc 3d": {"electrons_per_atom": 2.0, "centre_eV": -1.59, "lower_mark_eV": -5.2, "upper_mark_eV": -0.2}, "Ag 4d": {"electrons_per_atom": 9.8, "centre_eV": -5.07, "lower_mark_eV": -5.4, "upper_mark_eV": -4.3}, "Sn 5s": {"electrons_per_atom": 1.6, "centre_eV": -7.56, "lower_mark_eV": -8.9, "upper_mark_eV": -3.2}, "Sn 5p": {"electrons_per_atom": 3.6, "centre_eV": -2.62, "lower_mark_eV": -5.3, "upper_mark_eV": -0.7}}, "states_at_the_fermi_level_per_eV_per_atom": 0.41, "mean_states_per_eV_per_atom_in_ranges_from_the_fermi_level": {"−1.5 to 0 eV": 0.52, "−0.3 to 0 eV": 0.45, "0 to 0.3 eV": 0.34, "0 to 1.5 eV": 0.42}, "shares_at_the_fermi_level_percent": {"Sc 3d": 53, "Sn 5p": 18, "Ag 4d": 5, "Sn 5s": 1, "the rest": 24}, "states_at_the_fermi_level_per_eV_per_atom_of_its_element": {"Sc 3d": 0.86, "Ag 4d": 0.075, "Sn 5s": 0.01, "Sn 5p": 0.3}}, "ground_state": {"method": "r²SCAN", "program": "our DFT code", "energy_above_hull_meV_per_atom": 57, "magnetic_order": "none"}, "notes_on_the_results": {"notes": ["Within 1.5 eV of the Fermi level the density of states, per eV and atom and averaged over about 0.1 eV, is highest (0.69) at the upper end of that range. Within 1.5 eV of the Fermi level it is lowest (0.32) at +0.25 eV."]}, "run_times": {"this_property": ["Our DFT code, r²SCAN single point with density of states (4 atoms, 576 k-points, 3,360-point k-mesh for the density of states): 34 s on 4 vCPUs (AMD EPYC)."]}}